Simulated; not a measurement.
{"formula": "Tl2Y2UTe6", "space_group": "C2/m", "property": "effective masses", "method": {"name": "r²SCAN+rVV10 without spin–orbit coupling or phonons, as the bare bands' conductivity masses, averaged over each edge's carriers at 300 K", "program": "The DFT code and BoltzTraP2 26.3.1"}, "notes": ["A carrier's mass is the harmonic mean over directions.", "The distance to the next band is the least at one k-point, among the states within 0.1 eV of the edge.", "The masses are averaged over magnetic domains.", "The moments are held in their order, which a real crystal may have lost at 300 K. Another order, even of nearly the same energy, can halve or double a heavy mass.", "Values are capped at 50 mₑ. A heavier mass is only rough, and the interpolation's noise can make it far too light.", "In reality an actinide's 5f bands are much changed by spin–orbit coupling and by correlation, which are left out, so the figures for any edge that is made of them are only a rough guide.", "The remaining notes are on the crystal's structure and ground state.", "A partly filled 5f shell has several states in r²SCAN, and a calculation can end in one that is up to 0.1 eV per atom above the lowest, with another gap and another ranking of the magnetic orders.", "The ground state's moments on uranium are the spins alone, without the orbital moments that spin–orbit coupling brings. The real moments on uranium, and their order, may be quite different, or they may vanish.", "With moments on an open 5f shell, the gap in r²SCAN+rVV10 was typically one to two thirds of HSE06's in our tests, both without spin–orbit coupling, which may narrow them.", "With spin–orbit coupling a gap in r²SCAN+rVV10 is usually too narrow, so it needn't be nearer the real one than the gap without.", "r²SCAN+rVV10 can choose the wrong magnetic order, or give one to a crystal that really has none."], "caution": "Some of these results are doubtful; see the notes after them.", "values": {"electron_mass_mₑ": 4.6, "electron_masses_by_direction_mₑ": {"along a": 2.9, "along b": 3.5, "normal to the ab plane": "over 50"}, "electron_density_of_states_mass_mₑ": 6.4, "effective_density_of_conduction_states_at_300_K_per_cm3": 4e+20, "distance_to_the_next_conduction_band_of_its_spin_eV": 0.0, "hole_mass_mₑ": 1.8, "hole_masses_by_direction_mₑ": {"along b": 1.3, "along a": 1.6, "normal to the ab plane": 3.5}, "hole_density_of_states_mass_mₑ": 1.6, "effective_density_of_valence_states_at_300_K_per_cm3": 5e+19, "distance_to_the_next_valence_band_of_its_spin_eV": 0.05}, "structure": {"cell": {"a": 7.58, "b": 13.216, "c": 8.473, "beta": 107.76}, "sites": [["Tl", "4g", 0, 0.1661, 0], ["Y", "4h", 0, 0.3315, 0.5], ["U", "2c", 0, 0, 0.5], ["Te", "4i", 0.2606, 0, 0.284], ["Te", "8j", 0.2402, 0.1649, 0.7175]], "relaxed_in": "r²SCAN+rVV10", "starting_structure": "a calculated one from the Alexandria database"}, "ground_state": {"method": "r²SCAN+rVV10", "program": "dft", "energy_above_hull_meV_per_atom": 40, "magnetic_order": "antiferromagnetic"}, "notes_on_the_results": {"notes": ["Electrons: 2.86 mₑ along a, 3.50 along b and 66 normal to the ab plane, with a harmonic mean of 4.61. Their density-of-states mass, with all bands and valleys, is 6.35 mₑ. At the edge's own wavevector, the next band of its spin lies 0.10 eV higher. Among the states within 0.1 eV of the edge, that vertical distance falls to zero.", "The gap of these bands, 0.70 eV, is well under HSE06's, 1.40, so their edges may be other states than the real ones, or have other shapes.", "The magnetic cell is twice as large as the crystal's primitive cell. That folds the bands, so the next band can be the same one, brought from another wavevector.", "The remaining notes are on the crystal's structure and ground state.", "In its magnetic order, a distortion strains the crystal by up to 0.4%, which is averaged out in the structure that is given.", "The ground state's band edges weren't searched for again with spin–orbit coupling, so its gap with that may be too wide."], "on_the_method": {"known_error": "We have no test on magnets or on bands as narrow as its electrons', whose masses depend strongly on the functional, and whose real carriers often hop as small polarons."}}, "run_times": {"this_property": ["r²SCAN+rVV10 single point with band energies, 6 runs (22 atoms, 60 k-points, spin-polarised): from 2.4 min (bands at 42 k-points) to 12 min (bands at 320 k-points) on 16 vCPUs (Intel Xeon), summing to 42 min.", "BoltzTraP2, band interpolation and Boltzmann transport (22 atoms, 12 bands, 541 irreducible k-points): 5 s on 4 vCPUs (Intel Xeon).", "Together these used 11 vCPU-hours."]}}